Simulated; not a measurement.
{"formula": "Mn2Mo3O8", "space_group": "P6_3mc", "property": "a calculation that gave no result", "of": {"calculation": "the phonons' Boltzmann equation", "settings": {"functional": "r2SCAN+U", "temperature": 300, "grain": 100}}, "method": {"name": "the phonons' Boltzmann equation, for the crystal as relaxed in r²SCAN+U (U = 1.7 eV on Mn and 2.7 eV on Mo)", "program": "dft"}, "notes": ["The remaining notes are on the crystal's structure and ground state.", "In our tests on oxides, the gap in r²SCAN with a U missed measured ones by 0.5 eV on average, and was about as often too wide as too narrow.", "r²SCAN+U can choose the wrong magnetic order, or give one to a crystal that really has none.", "A U works against bonds between atoms of Mo or W, and favours moments in their place: in our tests with r²SCAN, it removed the pairs of MoO₂'s measured structure, and took the real La₂Mo₂O₇ from 9 to 67 meV per atom above the hull. This crystal has such bonds, so its energy above the hull is probably too high."], "caution": "The crystal's structure or ground state is in some doubt; see the notes after the results.", "structure": {"cell": {"a": 5.799, "c": 10.303}, "sites": [["Mn", "2b", "1/3", "2/3", 0], ["Mn", "2b", "1/3", "2/3", 0.4381], ["Mo", "6c", 0.1453, 0.8547, 0.7021], ["O", "2a", 0, 0, 0.0637], ["O", "2b", "1/3", "2/3", 0.8031], ["O", "6c", 0.1644, 0.8356, 0.3159], ["O", "6c", 0.4876, 0.5124, 0.5929]], "relaxed_in": "r²SCAN+U (U = 1.7 eV on Mn and 2.7 eV on Mo)", "starting_structure": "a measured one from the Crystallography Open Database"}, "ground_state": {"method": "r²SCAN+U", "program": "dft", "energy_above_hull_meV_per_atom": 72, "magnetic_order": "antiferromagnetic"}, "notes_on_the_results": {"notes": ["The conductivity isn't settled, since in 1 of the first 2 pairs of displaced supercells the electrons settled with other magnetic moments than the crystal's at rest.", "The remaining notes are on the crystal's structure and ground state.", "Started from a learned potential's guess instead, DFT relaxes the crystal into another form, with space group P6_3mc and 12.45 Å³ per atom, which is 16 meV per atom lower, and which the energy above the hull doesn't count."]}, "run_times": {"this_calculation": ["Drawing of randomly displaced supercells: 2 s on 4 vCPUs (AMD EPYC).", "r²SCAN+U single point, 4 runs (spin-polarised): from 88 s (78 atoms, 2×2×2 k-mesh) to 6.9 min (130 atoms, 6 k-points) on 16 vCPUs (AMD EPYC), summing to 16 min.", "Together these used 4.2 vCPU-hours."]}}